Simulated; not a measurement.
{"material": "amorphous La₀.₉Sr₀.₁O₁.₄₅ on GaN", "family": "amorphous insulators on GaN and silicon carbide", "design": {"channel": "GaN", "host": "La", "guest": "Sr", "share": 0.1, "nitrogen": 0}, "what": "one periodic stack of partly crystallised La₀.₉Sr₀.₁O₁.₄₅ and GaN(0001), with two interfaces", "formula": "Ga120La36Sr4H18N120O67", "method": "Quenched from the melt with the learned potential PET-MAD, and partly relaxed in r²SCAN with the channel's inner planes held. The barriers use this stack's line-up, HSE06 edges for the channel, and dielectric-dependent PBE0 edges for the vibrating glass. The channel is two mirrored halves, whose backs are capped with hydrogen and face each other across a gap.", "check_against_measurements": {"summary": "Barriers for holes were compared with 18 photoemission values from three groups, mostly of simple oxides on GaN. A change of insulator within one group's values was 0.63 eV off, against 1.03 eV for predicting no change, but among the metal oxides alone it was hardly better than predicting no change. Barriers for electrons failed the same check (1.6 eV off, no better than no change), and oxynitrides, the interface's own dipole and the other properties are unchecked.", "properties": {"barrier for holes": {"bar": "missed, with an error in a change of 0.63 eV, where 0.5 was allowed and predicting no change gives 1.03", "least_change_taken_as_resolved": "0.65 eV"}}, "failed": {"barrier for electrons": "an error in a change of 1.63 eV, against a bar of 0.50 and 1.60 for predicting no change"}}, "known_limit": "Against 12 measured cases on GaN and SiC, ten of this method's conduction edges were within about 0.8 eV, as often high as low. MgO's was about 3 eV too low, and that of an oxide of Al and Ti 1.5 eV too high. So a change in the barrier for electrons between insulators was no better than predicting none.", "caveats": ["By our own rule, a cell is partly crystallised if its cations' strongest Bragg peak is over half a perfect crystal's. Glassy ones have 0.15 to 0.4 of it, and some lie between.", "The hybrid's gaps of these glasses can miss those of real films by about 2 eV either way. Silica's is 9.9 eV against a measured 8.9 (Afanas'ev and Stesmans, 2000), and MgO's barriers on GaN are 2.3 eV for holes and 0.1 for electrons, against a measured 1.2 and 2.8 (Supardan and colleagues, 2019)."], "caution": "Some of these results are doubtful; see the notes after them.", "against_photoemission": "This very pair wasn't compared. In the check's La₂O₃ on GaN, the barrier for holes is 0.97 eV below one group's measured value. This design may miss by another amount.", "quench_ps": 13.8, "partly_crystallised": true, "strongest_bragg_peak_of_the_cations": 0.511, "barriers_ev": {"electrons": 1.47, "holes": 0.086}, "r2scan_gap_at_one_k_point_ev": 1.758, "largest_force_left_ev_angstrom": 0.039, "structure_from_learned_potential": {"lattice_angstrom": [[9.567, 5.524, 0.0], [-9.567, 5.524, 0.0], [0.0, 0.0, 49.813]], "sites_fractional": [["Ga", 0.0092, 0.5004, 0.5632], ["Ga", 0.1668, 0.8279, 0.563], ["Ga", 0.0029, 0.9994, 0.566], ["Ga", 0.1725, 0.3283, 0.5658], ["Ga", 0.3361, 0.669, 0.5649], ["Ga", 0.3434, 0.1591, 0.5638], ["Ga", 0.4989, 0.4963, 0.5625], ["Ga", 0.6708, 0.834, 0.5653], ["Ga", 0.5, 0.999, 0.5545], ["Ga", 0.6643, 0.3324, 0.5544], ["Ga", 0.8322, 0.6616, 0.5659], ["Ga", 0.8352, 0.1711, 0.5649], ["N", 0.1708, 0.6657, 0.5498], ["N", 0.3311, 0.9929, 0.5483], ["N", 0.1737, 0.162, 0.5521], ["N", 0.3335, 0.5006, 0.5513], ["N", 0.5048, 0.8331, 0.5506], ["N", 0.498, 0.3305, 0.5483], ["N", 0.6686, 0.6661, 0.5515], ["N", 0.8362, 0.0029, 0.5521], ["N", 0.6682, 0.1664, 0.5489], ["N", 0.8363, 0.4977, 0.5509], ["N", 0.9977, 0.8291, 0.5518], ["N", 0.005, 0.3304, 0.5513], ["Ga", 0.1679, 0.667, 0.511], ["Ga", 0.3306, 0.9993, 0.5095], ["Ga", 0.1668, 0.166, 0.5122], ["Ga", 0.3322, 0.4996, 0.5118], ["Ga", 0.5004, 0.8299, 0.5105], ["Ga", 0.4971, 0.333, 0.5094], ["Ga", 0.6675, 0.6669, 0.5118], ["Ga", 0.8342, 0.0002, 0.5122], ["Ga", 0.669, 0.1666, 0.5089], ["Ga", 0.8368, 0.5032, 0.5105], ["Ga", 0.9994, 0.8334, 0.5121], ["Ga", 0.0015, 0.3328, 0.5118], ["N", 0.0, 0.5, 0.4983], ["N", 0.1667, 0.8333, 0.4983], ["N", 0.0, 0.0, 0.4983], ["N", 0.1667, 0.3333, 0.4983], ["N", 0.3333, 0.6667, 0.4983], ["N", 0.3333, 0.1667, 0.4983], ["N", 0.5, 0.5, 0.4983], ["N", 0.6667, 0.8333, 0.4983], ["N", 0.5, 0.0, 0.4983], ["N", 0.6667, 0.3333, 0.4983], ["N", 0.8333, 0.6667, 0.4983], ["N", 0.8333, 0.1667, 0.4983], ["Ga", 0.0, 0.5, 0.459], ["Ga", 0.1667, 0.8333, 0.459], ["Ga", 0.0, 0.0, 0.459], ["Ga", 0.1667, 0.3333, 0.459], ["Ga", 0.3333, 0.6667, 0.459], ["Ga", 0.3333, 0.1667, 0.459], ["Ga", 0.5, 0.5, 0.459], ["Ga", 0.6667, 0.8333, 0.459], ["Ga", 0.5, 0.0, 0.459], ["Ga", 0.6667, 0.3333, 0.459], ["Ga", 0.8333, 0.6667, 0.459], ["Ga", 0.8333, 0.1667, 0.459], ["N", 0.1667, 0.6667, 0.4461], ["N", 0.3333, 1.0, 0.4461], ["N", 0.1667, 0.1667, 0.4461], ["N", 0.3333, 0.5, 0.4461], ["N", 0.5, 0.8333, 0.4461], ["N", 0.5, 0.3333, 0.4461], ["N", 0.6667, 0.6667, 0.4461], ["N", 0.8333, 1.0, 0.4461], ["N", 0.6667, 0.1667, 0.4461], ["N", 0.8333, 0.5, 0.4461], ["N", 0.0, 0.8333, 0.4461], ["N", 1.0, 0.3333, 0.4461], ["Ga", 0.1667, 0.6667, 0.4068], ["Ga", 0.3333, 1.0, 0.4068], ["Ga", 0.1667, 0.1667, 0.4068], ["Ga", 0.3333, 0.5, 0.4068], ["Ga", 0.5, 0.8333, 0.4068], ["Ga", 0.5, 0.3333, 0.4068], ["Ga", 0.6667, 0.6667, 0.4068], ["Ga", 0.8333, 1.0, 0.4068], ["Ga", 0.6667, 0.1667, 0.4068], ["Ga", 0.8333, 0.5, 0.4068], ["Ga", 0.0, 0.8333, 0.4068], ["Ga", 1.0, 0.3333, 0.4068], ["N", 0.0, 0.5, 0.394], ["N", 0.1667, 0.8333, 0.394], ["N", 0.0, 0.0, 0.394], ["N", 0.1667, 0.3333, 0.394], ["N", 0.3333, 0.6667, 0.394], ["N", 0.3333, 0.1667, 0.394], ["N", 0.5, 0.5, 0.394], ["N", 0.6667, 0.8333, 0.394], ["N", 0.5, 0.0, 0.394], ["N", 0.6667, 0.3333, 0.394], ["N", 0.8333, 0.6667, 0.394], ["N", 0.8333, 0.1667, 0.394], ["Ga", 0.0, 0.5, 0.3547], ["Ga", 0.1667, 0.8333, 0.3547], ["Ga", 0.0, 0.0, 0.3547], ["Ga", 0.1667, 0.3333, 0.3547], ["Ga", 0.3333, 0.6667, 0.3547], ["Ga", 0.3333, 0.1667, 0.3547], ["Ga", 0.5, 0.5, 0.3547], ["Ga", 0.6667, 0.8333, 0.3547], ["Ga", 0.5, 0.0, 0.3547], ["Ga", 0.6667, 0.3333, 0.3547], ["Ga", 0.8333, 0.6667, 0.3547], ["Ga", 0.8333, 0.1667, 0.3547], ["N", 0.1667, 0.6667, 0.3419], ["N", 0.3333, 1.0, 0.3419], ["N", 0.1667, 0.1667, 0.3419], ["N", 0.3333, 0.5, 0.3419], ["N", 0.5, 0.8333, 0.3419], ["N", 0.5, 0.3333, 0.3419], ["N", 0.6667, 0.6667, 0.3419], ["N", 0.8333, 1.0, 0.3419], ["N", 0.6667, 0.1667, 0.3419], ["N", 0.8333, 0.5, 0.3419], ["N", 0.0, 0.8333, 0.3419], ["N", 1.0, 0.3333, 0.3419], ["H", 0.3333, 1.0, 0.3214], ["H", 0.1667, 0.1667, 0.3214], ["H", 0.3333, 0.5, 0.3214], ["H", 0.5, 0.8333, 0.3214], ["H", 0.6667, 0.6667, 0.3214], ["H", 0.6667, 0.1667, 0.3214], ["H", 0.8333, 0.5, 0.3214], ["H", 0.0, 0.8333, 0.3214], ["H", 1.0, 0.3333, 0.3214], ["Ga", 0.0006, 0.4991, 0.0081], ["Ga", 0.1495, 0.8139, 0.998], ["Ga", 0.0059, 0.0024, 0.9992], ["Ga", 0.1707, 0.3314, 0.9991], ["Ga", 0.3347, 0.6633, 0.9981], ["Ga", 0.3337, 0.1605, 0.998], ["Ga", 0.5001, 0.5026, 0.9997], ["Ga", 0.6776, 0.836, 0.9983], ["Ga", 0.4966, 0.9958, 0.0063], ["Ga", 0.6642, 0.3376, 0.9979], ["Ga", 0.8352, 0.6694, 0.0089], ["Ga", 0.8333, 0.1648, 0.9985], ["N", 0.1697, 0.6641, 0.0137], ["N", 0.3233, 0.9862, 0.0118], ["N", 0.1717, 0.1669, 0.0127], ["N", 0.3328, 0.4999, 0.0131], ["N", 0.5047, 0.831, 0.0116], ["N", 0.4988, 0.3322, 0.0121], ["N", 0.6676, 0.6679, 0.014], ["N", 0.8384, 0.0034, 0.0127], ["N", 0.6647, 0.168, 0.0115], ["N", 0.8326, 0.4989, 0.0141], ["N", 0.0015, 0.8354, 0.0146], ["N", 0.9993, 0.3305, 0.0126], ["Ga", 0.1699, 0.6691, 0.053], ["Ga", 0.3303, 0.999, 0.0521], ["Ga", 0.1678, 0.167, 0.0517], ["Ga", 0.3328, 0.4996, 0.0518], ["Ga", 0.5007, 0.831, 0.0521], ["Ga", 0.4991, 0.333, 0.0513], ["Ga", 0.6641, 0.6667, 0.0532], ["Ga", 0.8343, 0.0001, 0.0516], ["Ga", 0.6683, 0.1685, 0.0521], ["Ga", 0.8315, 0.4981, 0.0542], ["Ga", 0.0027, 0.8365, 0.0535], ["Ga", 0.0006, 0.3304, 0.0527], ["N", 0.0, 0.5, 0.065], ["N", 0.1667, 0.8333, 0.065], ["N", 0.0, 0.0, 0.065], ["N", 0.1667, 0.3333, 0.065], ["N", 0.3333, 0.6667, 0.065], ["N", 0.3333, 0.1667, 0.065], ["N", 0.5, 0.5, 0.065], ["N", 0.6667, 0.8333, 0.065], ["N", 0.5, 0.0, 0.065], ["N", 0.6667, 0.3333, 0.065], ["N", 0.8333, 0.6667, 0.065], ["N", 0.8333, 0.1667, 0.065], ["Ga", 0.0, 0.5, 0.1043], ["Ga", 0.1667, 0.8333, 0.1043], ["Ga", 0.0, 0.0, 0.1043], ["Ga", 0.1667, 0.3333, 0.1043], ["Ga", 0.3333, 0.6667, 0.1043], ["Ga", 0.3333, 0.1667, 0.1043], ["Ga", 0.5, 0.5, 0.1043], ["Ga", 0.6667, 0.8333, 0.1043], ["Ga", 0.5, 0.0, 0.1043], ["Ga", 0.6667, 0.3333, 0.1043], ["Ga", 0.8333, 0.6667, 0.1043], ["Ga", 0.8333, 0.1667, 0.1043], ["N", 0.1667, 0.6667, 0.1171], ["N", 0.3333, 1.0, 0.1171], ["N", 0.1667, 0.1667, 0.1171], ["N", 0.3333, 0.5, 0.1171], ["N", 0.5, 0.8333, 0.1171], ["N", 0.5, 0.3333, 0.1171], ["N", 0.6667, 0.6667, 0.1171], ["N", 0.8333, 1.0, 0.1171], ["N", 0.6667, 0.1667, 0.1171], ["N", 0.8333, 0.5, 0.1171], ["N", 0.0, 0.8333, 0.1171], ["N", 1.0, 0.3333, 0.1171], ["Ga", 0.1667, 0.6667, 0.1564], ["Ga", 0.3333, 1.0, 0.1564], ["Ga", 0.1667, 0.1667, 0.1564], ["Ga", 0.3333, 0.5, 0.1564], ["Ga", 0.5, 0.8333, 0.1564], ["Ga", 0.5, 0.3333, 0.1564], ["Ga", 0.6667, 0.6667, 0.1564], ["Ga", 0.8333, 1.0, 0.1564], ["Ga", 0.6667, 0.1667, 0.1564], ["Ga", 0.8333, 0.5, 0.1564], ["Ga", 0.0, 0.8333, 0.1564], ["Ga", 1.0, 0.3333, 0.1564], ["N", 0.0, 0.5, 0.1693], ["N", 0.1667, 0.8333, 0.1693], ["N", 0.0, 0.0, 0.1693], ["N", 0.1667, 0.3333, 0.1693], ["N", 0.3333, 0.6667, 0.1693], ["N", 0.3333, 0.1667, 0.1693], ["N", 0.5, 0.5, 0.1693], ["N", 0.6667, 0.8333, 0.1693], ["N", 0.5, 0.0, 0.1693], ["N", 0.6667, 0.3333, 0.1693], ["N", 0.8333, 0.6667, 0.1693], ["N", 0.8333, 0.1667, 0.1693], ["Ga", 0.0, 0.5, 0.2086], ["Ga", 0.1667, 0.8333, 0.2086], ["Ga", 0.0, 0.0, 0.2086], ["Ga", 0.1667, 0.3333, 0.2086], ["Ga", 0.3333, 0.6667, 0.2086], ["Ga", 0.3333, 0.1667, 0.2086], ["Ga", 0.5, 0.5, 0.2086], ["Ga", 0.6667, 0.8333, 0.2086], ["Ga", 0.5, 0.0, 0.2086], ["Ga", 0.6667, 0.3333, 0.2086], ["Ga", 0.8333, 0.6667, 0.2086], ["Ga", 0.8333, 0.1667, 0.2086], ["N", 0.1667, 0.6667, 0.2214], ["N", 0.3333, 1.0, 0.2214], ["N", 0.1667, 0.1667, 0.2214], ["N", 0.3333, 0.5, 0.2214], ["N", 0.5, 0.8333, 0.2214], ["N", 0.5, 0.3333, 0.2214], ["N", 0.6667, 0.6667, 0.2214], ["N", 0.8333, 1.0, 0.2214], ["N", 0.6667, 0.1667, 0.2214], ["N", 0.8333, 0.5, 0.2214], ["N", 0.0, 0.8333, 0.2214], ["N", 1.0, 0.3333, 0.2214], ["H", 0.3333, 1.0, 0.2419], ["H", 0.1667, 0.1667, 0.2419], ["H", 0.3333, 0.5, 0.2419], ["H", 0.5, 0.8333, 0.2419], ["H", 0.6667, 0.6667, 0.2419], ["H", 0.6667, 0.1667, 0.2419], ["H", 0.8333, 0.5, 0.2419], ["H", 0.0, 0.8333, 0.2419], ["H", 1.0, 0.3333, 0.2419], ["O", 0.1346, 0.5421, 0.8618], ["La", 0.6373, 0.3899, 0.6881], ["La", 0.4723, 0.1698, 0.7536], ["La", 0.6275, 0.629, 0.6282], ["O", 0.5978, 0.7874, 0.773], ["La", 0.0264, 0.7914, 0.764], ["O", 0.3525, 0.1396, 0.9624], ["O", 0.0691, 0.7857, 0.7135], ["O", 0.4028, 0.5752, 0.7386], ["O", 0.4246, 0.3386, 0.8605], ["O", 0.605, 0.9999, 0.6529], ["O", 0.663, 0.1134, 0.748], ["O", 0.1853, 0.3576, 0.7996], ["O", 0.4112, 0.1465, 0.5972], ["La", 0.7224, 0.4355, 0.8101], ["O", 0.3365, 0.9148, 0.9045], ["O", 0.6657, 0.8331, 0.6024], ["O", 0.1882, 0.8414, 0.5992], ["La", 0.3583, 0.2713, 0.6261], ["La", 0.8052, 0.9646, 0.7538], ["O", 0.3524, 0.7372, 0.8056], ["O", 0.4757, 0.1455, 0.7056], ["O", 0.2535, 0.7098, 0.6623], ["O", 0.2448, 0.1401, 0.904], ["La", 0.857, 0.3494, 0.7518], ["O", 0.2346, 0.9067, 0.85], ["La", 0.7249, 0.2418, 0.9314], ["La", 0.6516, 0.0594, 0.6998], ["O", 0.7971, 0.5358, 0.8528], ["O", 0.3222, 0.6692, 0.9618], ["O", 0.8372, 0.1738, 0.962], ["O", 0.5165, 0.5409, 0.9645], ["La", 0.3712, 0.9567, 0.8132], ["O", 0.377, 0.319, 0.7624], ["O", 0.7018, 0.3833, 0.9626], ["O", 0.4781, 0.662, 0.8609], ["La", 0.3282, 0.7527, 0.8722], ["La", 0.8106, 0.3964, 0.6222], ["O", 0.139, 0.1434, 0.8404], ["O", 0.5895, 0.3691, 0.6442], ["Sr", 0.1187, 0.5297, 0.8094], ["La", 0.0266, 0.532, 0.6875], ["O", 0.492, 0.1994, 0.8061], ["La", 0.4012, 0.6165, 0.6909], ["La", 0.5753, 0.7641, 0.8198], ["O", 0.1824, 0.4566, 0.7021], ["O", 0.8266, 0.8363, 0.651], ["La", 0.2826, 0.9124, 0.6925], ["La", 0.1868, 0.9459, 0.9346], ["La", 0.1928, 0.5031, 0.6272], ["La", 0.0205, 0.8308, 0.6272], ["La", 0.8309, 0.6271, 0.9373], ["Sr", 0.1892, 0.32, 0.8765], ["La", 0.59, 0.5655, 0.7547], ["La", 0.3666, 0.7487, 0.7564], ["La", 0.3876, 0.9036, 0.6253], ["O", 0.8035, 0.929, 0.8404], ["La", 0.6048, 0.5515, 0.8693], ["O", 0.9905, 0.9651, 0.7815], ["La", 0.8899, 0.0244, 0.9329], ["O", 0.4009, 0.5055, 0.65], ["O", 0.9935, 0.9929, 0.6032], ["O", 0.8148, 0.3426, 0.707], ["O", 0.9656, 0.3929, 0.6505], ["O", 0.2976, 0.5055, 0.913], ["O", 0.6132, 0.5744, 0.7038], ["O", 0.1376, 0.5428, 0.7585], ["O", 0.8244, 0.6348, 0.6031], ["O", 0.6272, 0.566, 0.9142], ["O", 0.3487, 0.6965, 0.6016], ["La", 0.5223, 0.7054, 0.9333], ["O", 0.9517, 0.2109, 0.7641], ["O", 0.7085, 0.8433, 0.9624], ["O", 0.1906, 0.3225, 0.6026], ["O", 0.8195, 0.75, 0.7441], ["O", 0.2469, 0.9765, 0.6508], ["O", 0.8532, 0.5827, 0.6701], ["O", 0.7937, 0.9601, 0.7083], ["O", 0.0673, 0.7367, 0.9651], ["O", 0.4988, 0.4613, 0.5981], ["O", 0.028, 0.9913, 0.9636], ["Sr", 0.372, 0.3392, 0.9376], ["O", 0.8773, 0.2617, 0.837], ["La", 0.3538, 0.3118, 0.8126], ["La", 0.8085, 0.0214, 0.6287], ["O", 0.4375, 0.8427, 0.7115], ["O", 0.6778, 0.9265, 0.909], ["O", 0.9033, 0.4763, 0.92], ["O", 0.5801, 0.5391, 0.8098], ["La", 0.1276, 0.4841, 0.9388], ["La", 0.9035, 0.4187, 0.8724], ["La", 0.7298, 0.056, 0.869], ["O", 0.1696, 0.3354, 0.9626], ["O", 0.7977, 0.1868, 0.6004], ["O", 0.9322, 0.5781, 0.791], ["O", 0.0164, 0.5078, 0.5997], ["La", 0.9774, 0.1365, 0.8111], ["O", 0.5182, 0.9407, 0.8461], ["Sr", 0.0145, 0.9043, 0.8607], ["O", 0.9551, 0.8337, 0.9119], ["La", 0.3993, 0.1177, 0.8762], ["La", 0.1913, 0.3672, 0.7482], ["La", 0.8445, 0.7697, 0.6962], ["O", 0.6462, 0.2168, 0.8874], ["O", 0.6725, 0.3927, 0.7607], ["O", 0.2918, 0.9255, 0.7672], ["O", 0.9336, 0.2298, 0.9021]]}, "structure_after_r2scan": {"lattice_angstrom": [[9.567, 5.524, 0.0], [-9.567, 5.524, 0.0], [0.0, 0.0, 49.813]], "sites_fractional": [["Ga", 0.0044, 0.5003, 0.5632], ["Ga", 0.1612, 0.8281, 0.5633], ["Ga", 0.9984, 0.0008, 0.5662], ["Ga", 0.169, 0.3308, 0.5662], ["Ga", 0.3323, 0.6709, 0.5651], ["Ga", 0.3393, 0.1597, 0.5638], ["Ga", 0.4957, 0.4975, 0.5628], ["Ga", 0.6669, 0.834, 0.5651], ["Ga", 0.4975, 0.9992, 0.5555], ["Ga", 0.661, 0.3319, 0.5555], ["Ga", 0.8289, 0.663, 0.5658], ["Ga", 0.8321, 0.1729, 0.5648], ["N", 0.1666, 0.6667, 0.5497], ["N", 0.3284, 0.9929, 0.5486], ["N", 0.1706, 0.1638, 0.5522], ["N", 0.3305, 0.5023, 0.5512], ["N", 0.5014, 0.8334, 0.5502], ["N", 0.4955, 0.3312, 0.5485], ["N", 0.6654, 0.6665, 0.5512], ["N", 0.8323, 0.004, 0.5518], ["N", 0.6645, 0.1665, 0.5485], ["N", 0.8323, 0.4981, 0.5506], ["N", 0.9939, 0.8309, 0.5514], ["N", 0.0023, 0.3314, 0.551], ["Ga", 0.1674, 0.6672, 0.5113], ["Ga", 0.3304, 0.999, 0.51], ["Ga", 0.1663, 0.1663, 0.5126], ["Ga", 0.3317, 0.5, 0.5121], ["Ga", 0.5001, 0.8303, 0.5108], ["Ga", 0.4973, 0.3333, 0.5099], ["Ga", 0.6672, 0.667, 0.5121], ["Ga", 0.8337, 0.0004, 0.5125], ["Ga", 0.6685, 0.1666, 0.5093], ["Ga", 0.8359, 0.5029, 0.5109], ["Ga", 0.9987, 0.8336, 0.5123], ["Ga", 0.0013, 0.333, 0.512], ["N", 0.0, 0.5, 0.4983], ["N", 0.1667, 0.8333, 0.4983], ["N", 0.0, 0.0, 0.4983], ["N", 0.1667, 0.3333, 0.4983], ["N", 0.3333, 0.6667, 0.4983], ["N", 0.3333, 0.1667, 0.4983], ["N", 0.5, 0.5, 0.4983], ["N", 0.6667, 0.8333, 0.4983], ["N", 0.5, 0.0, 0.4983], ["N", 0.6667, 0.3333, 0.4983], ["N", 0.8333, 0.6667, 0.4983], ["N", 0.8333, 0.1667, 0.4983], ["Ga", 0.0, 0.5, 0.459], ["Ga", 0.1667, 0.8333, 0.459], ["Ga", 0.0, 0.0, 0.459], ["Ga", 0.1667, 0.3333, 0.459], ["Ga", 0.3333, 0.6667, 0.459], ["Ga", 0.3333, 0.1667, 0.459], ["Ga", 0.5, 0.5, 0.459], ["Ga", 0.6667, 0.8333, 0.459], ["Ga", 0.5, 0.0, 0.459], ["Ga", 0.6667, 0.3333, 0.459], ["Ga", 0.8333, 0.6667, 0.459], ["Ga", 0.8333, 0.1667, 0.459], ["N", 0.1667, 0.6667, 0.4461], ["N", 0.3333, 1.0, 0.4461], ["N", 0.1667, 0.1667, 0.4461], ["N", 0.3333, 0.5, 0.4461], ["N", 0.5, 0.8333, 0.4461], ["N", 0.5, 0.3333, 0.4461], ["N", 0.6667, 0.6667, 0.4461], ["N", 0.8333, 1.0, 0.4461], ["N", 0.6667, 0.1667, 0.4461], ["N", 0.8333, 0.5, 0.4461], ["N", 0.0, 0.8333, 0.4461], ["N", 1.0, 0.3333, 0.4461], ["Ga", 0.1667, 0.6667, 0.4068], ["Ga", 0.3333, 1.0, 0.4068], ["Ga", 0.1667, 0.1667, 0.4068], ["Ga", 0.3333, 0.5, 0.4068], ["Ga", 0.5, 0.8333, 0.4068], ["Ga", 0.5, 0.3333, 0.4068], ["Ga", 0.6667, 0.6667, 0.4068], ["Ga", 0.8333, 1.0, 0.4068], ["Ga", 0.6667, 0.1667, 0.4068], ["Ga", 0.8333, 0.5, 0.4068], ["Ga", 0.0, 0.8333, 0.4068], ["Ga", 1.0, 0.3333, 0.4068], ["N", 0.0, 0.5, 0.394], ["N", 0.1667, 0.8333, 0.394], ["N", 0.0, 0.0, 0.394], ["N", 0.1667, 0.3333, 0.394], ["N", 0.3333, 0.6667, 0.394], ["N", 0.3333, 0.1667, 0.394], ["N", 0.5, 0.5, 0.394], ["N", 0.6667, 0.8333, 0.394], ["N", 0.5, 0.0, 0.394], ["N", 0.6667, 0.3333, 0.394], ["N", 0.8333, 0.6667, 0.394], ["N", 0.8333, 0.1667, 0.394], ["Ga", 0.0, 0.5, 0.3547], ["Ga", 0.1667, 0.8333, 0.3547], ["Ga", 0.0, 0.0, 0.3547], ["Ga", 0.1667, 0.3333, 0.3547], ["Ga", 0.3333, 0.6667, 0.3547], ["Ga", 0.3333, 0.1667, 0.3547], ["Ga", 0.5, 0.5, 0.3547], ["Ga", 0.6667, 0.8333, 0.3547], ["Ga", 0.5, 0.0, 0.3547], ["Ga", 0.6667, 0.3333, 0.3547], ["Ga", 0.8333, 0.6667, 0.3547], ["Ga", 0.8333, 0.1667, 0.3547], ["N", 0.1667, 0.6667, 0.3419], ["N", 0.3333, 1.0, 0.3419], ["N", 0.1667, 0.1667, 0.3419], ["N", 0.3333, 0.5, 0.3419], ["N", 0.5, 0.8333, 0.3419], ["N", 0.5, 0.3333, 0.3419], ["N", 0.6667, 0.6667, 0.3419], ["N", 0.8333, 1.0, 0.3419], ["N", 0.6667, 0.1667, 0.3419], ["N", 0.8333, 0.5, 0.3419], ["N", 0.0, 0.8333, 0.3419], ["N", 1.0, 0.3333, 0.3419], ["H", 0.3333, 1.0, 0.3214], ["H", 0.1667, 0.1667, 0.3214], ["H", 0.3333, 0.5, 0.3214], ["H", 0.5, 0.8333, 0.3214], ["H", 0.6667, 0.6667, 0.3214], ["H", 0.6667, 0.1667, 0.3214], ["H", 0.8333, 0.5, 0.3214], ["H", 0.0, 0.8333, 0.3214], ["H", 1.0, 0.3333, 0.3214], ["Ga", 0.0006, 0.5014, 0.0075], ["Ga", 0.1522, 0.817, 0.9973], ["Ga", 0.0063, 0.007, 0.999], ["Ga", 0.1688, 0.3375, 0.9981], ["Ga", 0.3386, 0.6691, 0.9984], ["Ga", 0.3343, 0.167, 0.9971], ["Ga", 0.5003, 0.505, 0.9987], ["Ga", 0.6797, 0.8376, 0.9975], ["Ga", 0.498, 0.9989, 0.0055], ["Ga", 0.6656, 0.3418, 0.9976], ["Ga", 0.8373, 0.6716, 0.0077], ["Ga", 0.8315, 0.1662, 0.9984], ["N", 0.1703, 0.6663, 0.0137], ["N", 0.3249, 0.991, 0.0111], ["N", 0.1725, 0.1734, 0.0124], ["N", 0.3335, 0.5036, 0.013], ["N", 0.5085, 0.8358, 0.012], ["N", 0.4997, 0.3356, 0.012], ["N", 0.6692, 0.6695, 0.0136], ["N", 0.8381, 0.0051, 0.0127], ["N", 0.6645, 0.1713, 0.0119], ["N", 0.834, 0.5018, 0.0145], ["N", 0.0032, 0.8387, 0.0141], ["N", 0.9974, 0.332, 0.0129], ["Ga", 0.1696, 0.6689, 0.0527], ["Ga", 0.3304, 0.9995, 0.0515], ["Ga", 0.1681, 0.1683, 0.0511], ["Ga", 0.3328, 0.4999, 0.0514], ["Ga", 0.5015, 0.832, 0.0518], ["Ga", 0.4991, 0.3336, 0.0509], ["Ga", 0.6644, 0.6668, 0.0526], ["Ga", 0.8341, 0.0002, 0.0514], ["Ga", 0.668, 0.1689, 0.0518], ["Ga", 0.8316, 0.4986, 0.0538], ["Ga", 0.0025, 0.8367, 0.0529], ["Ga", 0.0004, 0.3307, 0.0523], ["N", 0.0, 0.5, 0.065], ["N", 0.1667, 0.8333, 0.065], ["N", 0.0, 0.0, 0.065], ["N", 0.1667, 0.3333, 0.065], ["N", 0.3333, 0.6667, 0.065], ["N", 0.3333, 0.1667, 0.065], ["N", 0.5, 0.5, 0.065], ["N", 0.6667, 0.8333, 0.065], ["N", 0.5, 0.0, 0.065], ["N", 0.6667, 0.3333, 0.065], ["N", 0.8333, 0.6667, 0.065], ["N", 0.8333, 0.1667, 0.065], ["Ga", 0.0, 0.5, 0.1043], ["Ga", 0.1667, 0.8333, 0.1043], ["Ga", 0.0, 0.0, 0.1043], ["Ga", 0.1667, 0.3333, 0.1043], ["Ga", 0.3333, 0.6667, 0.1043], ["Ga", 0.3333, 0.1667, 0.1043], ["Ga", 0.5, 0.5, 0.1043], ["Ga", 0.6667, 0.8333, 0.1043], ["Ga", 0.5, 0.0, 0.1043], ["Ga", 0.6667, 0.3333, 0.1043], ["Ga", 0.8333, 0.6667, 0.1043], ["Ga", 0.8333, 0.1667, 0.1043], ["N", 0.1667, 0.6667, 0.1171], ["N", 0.3333, 1.0, 0.1171], ["N", 0.1667, 0.1667, 0.1171], ["N", 0.3333, 0.5, 0.1171], ["N", 0.5, 0.8333, 0.1171], ["N", 0.5, 0.3333, 0.1171], ["N", 0.6667, 0.6667, 0.1171], ["N", 0.8333, 1.0, 0.1171], ["N", 0.6667, 0.1667, 0.1171], ["N", 0.8333, 0.5, 0.1171], ["N", 0.0, 0.8333, 0.1171], ["N", 1.0, 0.3333, 0.1171], ["Ga", 0.1667, 0.6667, 0.1564], ["Ga", 0.3333, 1.0, 0.1564], ["Ga", 0.1667, 0.1667, 0.1564], ["Ga", 0.3333, 0.5, 0.1564], ["Ga", 0.5, 0.8333, 0.1564], ["Ga", 0.5, 0.3333, 0.1564], ["Ga", 0.6667, 0.6667, 0.1564], ["Ga", 0.8333, 1.0, 0.1564], ["Ga", 0.6667, 0.1667, 0.1564], ["Ga", 0.8333, 0.5, 0.1564], ["Ga", 0.0, 0.8333, 0.1564], ["Ga", 1.0, 0.3333, 0.1564], ["N", 0.0, 0.5, 0.1693], ["N", 0.1667, 0.8333, 0.1693], ["N", 0.0, 0.0, 0.1693], ["N", 0.1667, 0.3333, 0.1693], ["N", 0.3333, 0.6667, 0.1693], ["N", 0.3333, 0.1667, 0.1693], ["N", 0.5, 0.5, 0.1693], ["N", 0.6667, 0.8333, 0.1693], ["N", 0.5, 0.0, 0.1693], ["N", 0.6667, 0.3333, 0.1693], ["N", 0.8333, 0.6667, 0.1693], ["N", 0.8333, 0.1667, 0.1693], ["Ga", 0.0, 0.5, 0.2086], ["Ga", 0.1667, 0.8333, 0.2086], ["Ga", 0.0, 0.0, 0.2086], ["Ga", 0.1667, 0.3333, 0.2086], ["Ga", 0.3333, 0.6667, 0.2086], ["Ga", 0.3333, 0.1667, 0.2086], ["Ga", 0.5, 0.5, 0.2086], ["Ga", 0.6667, 0.8333, 0.2086], ["Ga", 0.5, 0.0, 0.2086], ["Ga", 0.6667, 0.3333, 0.2086], ["Ga", 0.8333, 0.6667, 0.2086], ["Ga", 0.8333, 0.1667, 0.2086], ["N", 0.1667, 0.6667, 0.2214], ["N", 0.3333, 1.0, 0.2214], ["N", 0.1667, 0.1667, 0.2214], ["N", 0.3333, 0.5, 0.2214], ["N", 0.5, 0.8333, 0.2214], ["N", 0.5, 0.3333, 0.2214], ["N", 0.6667, 0.6667, 0.2214], ["N", 0.8333, 1.0, 0.2214], ["N", 0.6667, 0.1667, 0.2214], ["N", 0.8333, 0.5, 0.2214], ["N", 0.0, 0.8333, 0.2214], ["N", 1.0, 0.3333, 0.2214], ["H", 0.3333, 1.0, 0.2419], ["H", 0.1667, 0.1667, 0.2419], ["H", 0.3333, 0.5, 0.2419], ["H", 0.5, 0.8333, 0.2419], ["H", 0.6667, 0.6667, 0.2419], ["H", 0.6667, 0.1667, 0.2419], ["H", 0.8333, 0.5, 0.2419], ["H", 0.0, 0.8333, 0.2419], ["H", 1.0, 0.3333, 0.2419], ["O", 0.1217, 0.5563, 0.8595], ["La", 0.6199, 0.4088, 0.6885], ["La", 0.4493, 0.1913, 0.7531], ["La", 0.6174, 0.6282, 0.6294], ["O", 0.5781, 0.8117, 0.7722], ["La", 0.0065, 0.8136, 0.7631], ["O", 0.3485, 0.1562, 0.9613], ["O", 0.0472, 0.8107, 0.7123], ["O", 0.3849, 0.5997, 0.7372], ["O", 0.4087, 0.359, 0.8611], ["O", 0.5906, 0.0133, 0.6516], ["O", 0.6405, 0.1325, 0.7467], ["O", 0.1671, 0.3838, 0.7981], ["O", 0.404, 0.1483, 0.5972], ["La", 0.7021, 0.4537, 0.8088], ["O", 0.3237, 0.931, 0.9038], ["O", 0.6545, 0.8313, 0.6017], ["O", 0.1691, 0.8448, 0.5993], ["La", 0.3449, 0.269, 0.6268], ["La", 0.7874, 0.9884, 0.753], ["O", 0.3346, 0.7614, 0.8055], ["O", 0.4534, 0.1671, 0.7045], ["O", 0.2328, 0.7345, 0.66], ["O", 0.2188, 0.1457, 0.9033], ["La", 0.8367, 0.3719, 0.7513], ["O", 0.2171, 0.934, 0.8499], ["La", 0.7336, 0.2594, 0.9303], ["La", 0.6334, 0.0804, 0.6991], ["O", 0.7804, 0.5512, 0.8513], ["O", 0.3348, 0.6996, 0.9628], ["O", 0.8206, 0.1668, 0.9624], ["O", 0.5087, 0.5424, 0.9638], ["La", 0.3503, 0.979, 0.8128], ["O", 0.355, 0.3421, 0.7614], ["O", 0.7088, 0.3975, 0.9632], ["O", 0.4723, 0.6938, 0.861], ["La", 0.3118, 0.7691, 0.871], ["La", 0.8022, 0.4082, 0.6232], ["O", 0.122, 0.1754, 0.84], ["O", 0.5749, 0.3746, 0.6441], ["Sr", 0.101, 0.5546, 0.8076], ["La", 0.0126, 0.5542, 0.6876], ["O", 0.4703, 0.222, 0.8045], ["La", 0.3911, 0.6398, 0.6903], ["La", 0.5597, 0.7898, 0.8188], ["O", 0.1702, 0.4779, 0.699], ["O", 0.8121, 0.8483, 0.6504], ["La", 0.2632, 0.9384, 0.6919], ["La", 0.178, 0.9597, 0.9339], ["La", 0.1836, 0.5119, 0.628], ["La", 0.0057, 0.8361, 0.6285], ["La", 0.8146, 0.6402, 0.9365], ["Sr", 0.1749, 0.3493, 0.8758], ["La", 0.5709, 0.5887, 0.7544], ["La", 0.3525, 0.7764, 0.7554], ["La", 0.3704, 0.9123, 0.6259], ["O", 0.7878, 0.9568, 0.8389], ["La", 0.5915, 0.5725, 0.8675], ["O", 0.9712, 0.9892, 0.7802], ["La", 0.8863, 0.0356, 0.9321], ["O", 0.391, 0.5196, 0.6498], ["O", 0.9816, 0.9964, 0.6028], ["O", 0.7963, 0.3641, 0.7057], ["O", 0.9593, 0.4135, 0.6509], ["O", 0.2873, 0.5416, 0.9123], ["O", 0.5963, 0.5978, 0.702], ["O", 0.1183, 0.568, 0.7557], ["O", 0.8177, 0.638, 0.6026], ["O", 0.6173, 0.5859, 0.9131], ["O", 0.3372, 0.7056, 0.6011], ["La", 0.5205, 0.7241, 0.9322], ["O", 0.9321, 0.2342, 0.7631], ["O", 0.7141, 0.8394, 0.9619], ["O", 0.1831, 0.3298, 0.6028], ["O", 0.7993, 0.7733, 0.7435], ["O", 0.2353, 0.0087, 0.6495], ["O", 0.8382, 0.6012, 0.667], ["O", 0.7728, 0.9796, 0.7072], ["O", 0.0712, 0.7398, 0.9646], ["O", 0.4909, 0.4639, 0.5981], ["O", 0.0282, 0.0068, 0.9635], ["Sr", 0.3529, 0.3512, 0.9364], ["O", 0.8528, 0.2804, 0.8363], ["La", 0.3338, 0.3362, 0.812], ["La", 0.7875, 0.0224, 0.6285], ["O", 0.4161, 0.8652, 0.7096], ["O", 0.6713, 0.944, 0.9102], ["O", 0.904, 0.5012, 0.9192], ["O", 0.5609, 0.5614, 0.8098], ["La", 0.1293, 0.5287, 0.9402], ["La", 0.8902, 0.4402, 0.8709], ["La", 0.7125, 0.0717, 0.8687], ["O", 0.1613, 0.3611, 0.9624], ["O", 0.789, 0.1927, 0.5994], ["O", 0.9083, 0.5918, 0.7884], ["O", 0.0075, 0.5073, 0.5992], ["La", 0.9595, 0.162, 0.8103], ["O", 0.4988, 0.9683, 0.8462], ["Sr", 0.0111, 0.9458, 0.8624], ["O", 0.9435, 0.8504, 0.9125], ["La", 0.3909, 0.1382, 0.8762], ["La", 0.1737, 0.3921, 0.747], ["La", 0.8257, 0.7919, 0.6961], ["O", 0.6344, 0.2356, 0.8883], ["O", 0.6492, 0.4142, 0.7584], ["O", 0.2703, 0.9466, 0.7662], ["O", 0.9155, 0.2411, 0.9014]]}, "definitions": "The barrier for holes is the channel's valence edge less the insulator's, and that for electrons is the insulator's conduction edge less the channel's. By our own rule, the glass's valence edge passes over one filled level for every 20 anions, which in oxides usually puts it 0.2 to 0.7 eV under the highest, and with nitrogen can put it further. Its conduction edge passes over up to as many empty levels that are spread over fewer than ten atoms.", "notes_on_the_results": {"caveats": ["Half or more of this design's stacks partly crystallised, so its mean barriers aren't those of a wholly amorphous insulator."]}, "run_times": ["r²SCAN and HSE06 on the channel's crystal (4 atoms): 11 s on 16 vCPUs (Intel Xeon).", "melt, quench and vibrations of the glass with PET-MAD, 6 runs (93 atoms): 1,514 to 1,642 s each on 4 vCPUs (AMD EPYC).", "r²SCAN relaxation of the glass in the DFT code, 6 runs (93 atoms): 165 to 1,077 s each on 16 vCPUs (AMD EPYC, Intel Xeon).", "levels of the glass in the DFT code, once with HSE06 and twice with dielectric-dependent PBE0, 6 runs (93 atoms): 235 to 712 s each on 16 vCPUs (AMD EPYC, Intel Xeon).", "melt and quench of the insulator on the channel with PET-MAD, 10 runs (275 atoms): 973 to 1,968 s each on 16 vCPUs (AMD EPYC).", "r²SCAN relaxation of the stack in the DFT code, 10 runs (365 atoms): 552 to 1,121 s each on 16 vCPUs (AMD EPYC, Intel Xeon)."]}